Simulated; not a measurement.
{"series": "Knocking Si, kicked with any ligands of its own, off Si(111), with one H on each top Si atom, along the normal, after a modification (4 in the cell, or 3.5 per nm²)", "what_changes": "the modifier, and with it the site", "about": "These values are gathered from the members' own records, and the series may have further members that aren't given here. A pair of members is compared in the methods that have both. The methods disagree on it if two put it in opposite orders, each by more than any stated margin, and it's otherwise too close to tell if one is within that margin. Signs are counted likewise. A percentage is null where the mean size is within the margin. Agreement between methods doesn't show that they're right.", "quantities": [{"quantity": "the least kick that takes it off, in eV", "methods_and_checks": ["Molecular dynamics in r²SCAN in VASP, on few k-points, with each threshold found to within 3%. Where surfaces are compared, each has one site, chosen for its few bonds to the host, and beside a foreign atom if any is. It needn't be the easiest site. A group's atoms all get the same velocity, and the threshold for a recoil of just one of them could be quite different. A sample was searched again in other functionals. Three thresholds in r²SCAN were checked against electron-beam damage. A threshold's largest part is the energy to free an atom, which was checked by 24 elements' cohesive energies, without zero-point or spin–orbit terms. In r²SCAN those are a mean of 0.36 eV (6%) off, and the differences between elements 0.51 eV (25%), of which 94% have the right sign. The three thresholds meet the marks that were set beforehand, but those differences miss theirs, of 20%, so a comparison between elemental solids is rough."], "members": [{"member": "added H: SiH₂ from atom 48, with 2 bonds to Si", "r²SCAN": 6.34}, {"member": "added HCl: SiCl₃ from atom 59, with 1 bond to Si", "r²SCAN": 3.77}, {"member": "added HF: SiF₃ from atom 58, with 1 bond to Si", "r²SCAN": 4.48}]}, {"quantity": "the frozen removal energy, in eV", "methods_and_checks": ["In VASP, on few k-points. The energy to take the kicked atoms far away with every atom frozen, theirs and the slab's, as single points on the r²SCAN structure. The slab and the free atoms are each neutral, and each the lowest that a few starting spins led to. The other methods start from r²SCAN's electronic states, and only rVV10 has long-range dispersion. Nothing relaxes, so it's more than a desorption energy. It can't be measured."], "members": [{"member": "added H: SiH₂ from atom 48, with 2 bonds to Si", "r²SCAN": 4.97, "r²SCAN+rVV10": 5.14, "PBEsol": 5.05, "RPBE": 4.31, "HSE06": 4.93}, {"member": "added HCl: SiCl₃ from atom 59, with 1 bond to Si", "r²SCAN": 2.79, "r²SCAN+rVV10": 3.15, "PBEsol": 2.9, "RPBE": 2.17, "HSE06": 2.71}, {"member": "added HF: SiF₃ from atom 58, with 1 bond to Si", "r²SCAN": 3.17, "r²SCAN+rVV10": 3.36, "PBEsol": 3.24, "RPBE": 2.78, "HSE06": 3.15}], "agreement": {"margin": 0.1, "all methods": {"on_each_member's_sign": {"agree": 3, "disagree": 0}, "on_each_pair's_order": {"agree": 3, "disagree": 0}}, "r²SCAN+rVV10 against r²SCAN": {"on_each_member's_sign": {"agree": 3, "disagree": 0}, "on_each_pair's_order": {"agree": 3, "disagree": 0}, "mean_difference": 0.24, "mean_absolute_difference_as_percent_of_the_mean_size": 6.6, "mean_absolute_difference_in_changes_between_members_as_percent_of_their_mean_size": 8.7}, "PBEsol against r²SCAN": {"on_each_member's_sign": {"agree": 3, "disagree": 0}, "on_each_pair's_order": {"agree": 3, "disagree": 0}, "mean_difference": 0.0867, "mean_absolute_difference_as_percent_of_the_mean_size": 2.4, "mean_absolute_difference_in_changes_between_members_as_percent_of_their_mean_size": 1.8}, "RPBE against r²SCAN": {"on_each_member's_sign": {"agree": 3, "disagree": 0}, "on_each_pair's_order": {"agree": 3, "disagree": 0}, "mean_difference": -0.557, "mean_absolute_difference_as_percent_of_the_mean_size": 15.3, "mean_absolute_difference_in_changes_between_members_as_percent_of_their_mean_size": 12.4}, "HSE06 against r²SCAN": {"on_each_member's_sign": {"agree": 3, "disagree": 0}, "on_each_pair's_order": {"agree": 3, "disagree": 0}, "mean_difference": -0.0467, "mean_absolute_difference_as_percent_of_the_mean_size": 1.3, "mean_absolute_difference_in_changes_between_members_as_percent_of_their_mean_size": 2.8}}}]}